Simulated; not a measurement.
{"series": "H that leaves one passivated site, to end in a nearby bond (at H123, a dangling bond on Si, backed by two O and one Si) in a stack of SiO₂ on strained Si₀.₇₅Ge₀.₂₅(110), by the charge", "what_changes": "the charge", "about": "These values are gathered from the members' own records, and the series may have further members that aren't given here. A pair of members is compared in the methods that have both. The methods disagree on it if two put it in opposite orders, each by more than any stated margin, and it's otherwise too close to tell if one is within that margin. Signs are counted likewise. A percentage is null where the mean size is within the margin. Agreement between methods doesn't show that they're right.", "quantities": [{"quantity": "the reverse barrier, in eV", "methods_and_checks": ["Plane-wave PAW DFT, with waves that fade out about a cutoff of 510 eV and end at 561, the one k-point (¼, ¼, ¼) and 0.01 eV of Gaussian smearing. A learned potential proposed each route, and r²SCAN and HSE06 each relaxed its ends and its elastic band, unless a member's note says otherwise. The other hybrids are single points on HSE06's path, and the other functionals on r²SCAN's. Each member has its own lowest route, so the partner atoms can differ, as well as what the series changes. A route has a start and an end. Each is this route's own local minimum, with the reactants or the products side by side, and their lowest form can lie well under it. Against 10 measured activation energies of H₂'s reaction with dangling bonds and of the H's loss, with zero-point terms, HSE06 was 0.35 eV off on average (16% of their size). That missed our marks, but beat predicting no change between like cases. The others' mean misses were: HISS 0.36 eV (17%), r²SCAN 0.39 eV (18%). At the Si and Ge of a channel, its barriers counted from H₂ in the gas were on average 0.33 eV too low (21%), and its energies to free an H atom 0.48 eV too high (18%). Some of the measured barriers count from H₂ dissolved in the oxide, which could move that first error by 0.1 eV (6%) either way. Those are all in Si, SiGe, SiC or SiO₂, and no other material's, passivant's or step's energy was checked."], "members": [{"member": "no added charge", "note": "It breaks Si113–Si122 and Si122–H232. It forms Si113–H232. In HSE06 and r²SCAN H232 ends on Si113 alone, and not midway in a bond.", "HSE06": 0.69, "HISS": 0.72, "r²SCAN": 0.43, "RPBE": 0.54}, {"member": "+1", "note": "It breaks Si113–Si117 and Si122–H232. It forms Si113–H232 and Si117–H232.", "HSE06": 0.49, "HISS": 0.6, "r²SCAN": 0.45}], "agreement": {"margin": 0.05, "all methods": {"on_each_member's_sign": {"agree": 2, "disagree": 0}, "on_each_pair's_order": {"agree": 0, "disagree": 0, "too_close_to_tell": 1}}, "HISS against HSE06": {"on_each_member's_sign": {"agree": 2, "disagree": 0}, "on_each_pair's_order": {"agree": 1, "disagree": 0}, "mean_difference": 0.07, "mean_absolute_difference_as_percent_of_the_mean_size": 11.9, "mean_absolute_difference_in_changes_between_members_as_percent_of_their_mean_size": 40.0}, "r²SCAN against HSE06": {"on_each_member's_sign": {"agree": 2, "disagree": 0}, "on_each_pair's_order": {"agree": 0, "disagree": 0, "too_close_to_tell": 1}, "mean_difference": -0.15, "mean_absolute_difference_as_percent_of_the_mean_size": 25.4, "mean_absolute_difference_in_changes_between_members_as_percent_of_their_mean_size": 110.0}}}, {"quantity": "the top's height over the separated reactants, with the site neutral, any molecule in the gas and any carrier at the band edge of Si₀.₇₅Ge₀.₂₅, in eV", "methods_and_checks": ["Plane-wave PAW DFT, with waves that fade out about a cutoff of 510 eV and end at 561, the one k-point (¼, ¼, ¼) and 0.01 eV of Gaussian smearing. A learned potential proposed each route, and r²SCAN and HSE06 each relaxed its ends and its elastic band, unless a member's note says otherwise. The other hybrids are single points on HSE06's path, and the other functionals on r²SCAN's. Each member has its own lowest route, so the partner atoms can differ, as well as what the series changes. A route has a start and an end. Each is this route's own local minimum, with the reactants or the products side by side, and their lowest form can lie well under it. Against 10 measured activation energies of H₂'s reaction with dangling bonds and of the H's loss, with zero-point terms, HSE06 was 0.35 eV off on average (16% of their size). That missed our marks, but beat predicting no change between like cases. The others' mean misses were: HISS 0.36 eV (17%), r²SCAN 0.39 eV (18%). At the Si and Ge of a channel, its barriers counted from H₂ in the gas were on average 0.33 eV too low (21%), and its energies to free an H atom 0.48 eV too high (18%). Some of the measured barriers count from H₂ dissolved in the oxide, which could move that first error by 0.1 eV (6%) either way. Those are all in Si, SiGe, SiC or SiO₂, and no other material's, passivant's or step's energy was checked."], "members": [{"member": "no added charge", "note": "It breaks Si113–Si122 and Si122–H232. It forms Si113–H232. In HSE06 and r²SCAN H232 ends on Si113 alone, and not midway in a bond.", "HSE06": 3.13, "HISS": 3.37, "r²SCAN": 2.98, "RPBE": 2.86}, {"member": "+1", "note": "It breaks Si113–Si117 and Si122–H232. It forms Si113–H232 and Si117–H232.", "HSE06": 2.97, "HISS": 3.04, "r²SCAN": 3.08}], "agreement": {"margin": 0.05, "all methods": {"on_each_member's_sign": {"agree": 2, "disagree": 0}, "on_each_pair's_order": {"agree": 0, "disagree": 1}}, "HISS against HSE06": {"on_each_member's_sign": {"agree": 2, "disagree": 0}, "on_each_pair's_order": {"agree": 1, "disagree": 0}, "mean_difference": 0.155, "mean_absolute_difference_as_percent_of_the_mean_size": 5.1, "mean_absolute_difference_in_changes_between_members_as_percent_of_their_mean_size": 106.3}, "r²SCAN against HSE06": {"on_each_member's_sign": {"agree": 2, "disagree": 0}, "on_each_pair's_order": {"agree": 0, "disagree": 1}, "mean_difference": -0.02, "mean_absolute_difference_as_percent_of_the_mean_size": 4.3, "mean_absolute_difference_in_changes_between_members_as_percent_of_their_mean_size": 162.5}}}]}